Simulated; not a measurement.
{"formula": "TiNiGe", "space_group": "Pnma", "property": "barrier to an atom's migration", "of": {"atom": "Ge", "mechanism": "interstitial", "path": "the easiest"}, "method": {"name": "r²SCAN in a supercell, on paths from nudged elastic bands in the learned potential PET-MAD", "program": "The DFT code, with UPET 0.3.1 and ASE 3.30 for the paths", "known_error": ""}, "notes": ["The barrier is the least energy, above the lowest form of one isolated interstitial, at which the hops that were found join into an endless path. The energy to make the interstitial, its binding to other defects, and zero-point motion are left out.", "The supercell has 48 atoms and repeats every 9.4 Å, with the crystal's lattice held. The interstitial is neutral, since the crystal is a metal.", "The potential's own figures, the hops' lengths and the size corrections come from structures that the learned potential PET-MAD relaxed and DFT didn't. The potential was trained on r²SCAN.", "Each energy has its own size correction, for the strain between the defect and its periodic copies, which the potential finds in a cell of 288 atoms.", "The limiting hop is that of DFT's path, and needn't be the one that sets the potential's own barrier.", "The search follows a limited number of forms and hops, and can miss a lower path.", "Fixed settings of the search for hops, unless a run says otherwise: BFGS relaxes the defect's forms to 0.015 eV/Å or for 150 steps, whichever comes first. Each hop is first relaxed halfway along, in up to 5 of the roomiest ways past the atoms in between. Only hops that may bear on a barrier, and a few more, get a band, by one of those ways. Another way gets one only if its middle lies below that band's top, so a lower way can be missed. A band starts with 5 to 9 images between its ends, and has springs of 1 eV/Å² and the improved tangent. FIRE moves it to 0.3 eV/Å or for 25 steps, and then, with its top image climbing and looser limits for the others, to 0.04 eV/Å or for 80 steps. A band that passes a resting place is split there. A top image that hasn't settled is then moved on its own, by BFGS. A hop is given up if its ends relax to other places, if over 0.12 eV/Å is left on its top image, or if an atom jumps over 2.2 Å between images. In a larger cell BFGS relaxes each form and saddle to 0.01 eV/Å or for 110 steps, with a saddle kept from moving along its unstable mode, or along its band if none is found. It counts as lost there if its fastest atom's distance to one of its 4 nearest neighbours changes by over 0.3 Å. Any band still running 120 minutes into the search is stopped, and so is any relaxation at 180 minutes.", "Fixed settings of the denser bands in PET-MAD: up to 12 hops that still have no saddle, and may decide the easiest path or the barrier that was asked for, get such bands from two starts, and keep the lower. Those have 7 to 35 images between their ends, whatever number the run has set, and springs of 5 eV/Å². FIRE moves them whole for up to 250 steps, and only then do their top images climb, by BFGS. They are given up 220 minutes into the search, and in this potential the search's other two limits on time are 180 minutes longer than usual.", "Fixed settings of DFT's correction of a hop: it takes up to 10 quasi-Newton steps, which start from the potential's force constants and move no atom over 0.2 Å. They end once the next is predicted to change the energy by under 0.02 eV, or 0.06 after the last that is allowed, and that change is added. A saddle whose first forces reach 0.15 eV/Å (rms) is also tested by a step off it, if any step is left.", "The remaining notes are on the crystal's structure and ground state.", "A real form can lie above another if it is made at high pressure or temperature. DFT can also misrank two forms, as r²SCAN puts rutile above anatase, and hcp Co above bcc."], "structure": {"cell": {"a": 6.231, "b": 3.723, "c": 7.092}, "sites": [["Ti", "4c", 0.0246, 0.25, 0.1874], ["Ni", "4c", 0.1374, 0.25, 0.56], ["Ge", "4c", 0.2575, 0.25, 0.8796]], "relaxed_in": "r²SCAN", "starting_structure": "a calculated one from the Materials Project"}, "values": {"barrier_eV": 0.99, "path_crosses_the_crystal": "along b", "hops_calculated_in_DFT": [{"between": "form A and form A", "length_Å": 1.91, "saddle_above_the_lowest_form_eV": 0.99}, {"between": "form A and form B", "atoms_move_by_Å": [2.49, 1.56], "saddle_above_the_lowest_form_eV": 1.05}], "neighbours_of_the_moving_atom": {"at_the_limiting_saddle": "2 Ni at 2.23 Å, 2 Ge at 2.36 Å and 2 Ti at 2.50 Å", "nearest_other_atom_there": "Ni at 2.86 Å"}, "size_correction_in_the_barrier_eV": -0.05, "by_the_learned_potential_alone": {"barrier_eV": 0.87, "energies_along_the_limiting_hop_without_size_correction_eV": [0.01, 0.33, 0.71, 0.95, 0.65, 0.28, 0.01], "limiting_hop_bows_by_Å": 0.1}}, "ground_state": {"method": "r²SCAN", "program": "dft", "energy_above_hull_meV_per_atom": 48, "magnetic_order": "none"}, "notes_on_the_results": {"notes": ["As the potential relaxes it, without DFT, the interstitial can rest in several forms. Form A is at (0.03, 0.25, 0.52), with 3 Ni at 2.17 to 2.29 Å, 3 Ge at 2.31 to 2.51 Å and 3 Ti at 2.55 to 2.73 Å (1 atom of Ni has moved 1.4 Å). Form B, which is 0.49 eV higher, is at (0.16, 0.75, 0.17), with 1 Ni at 2.14 Å, 2 Ge at 2.33 to 2.72 Å and 3 Ti at 2.43 to 2.76 Å.", "On the potential's interstitial and saddle, r²SCAN found forces of 0.15 eV/Å (rms). Relaxing them in r²SCAN moved atoms by up to 0.13 Å. That took 1 step for the interstitial and 1 step for the saddle.", "Of 11 candidate hops, the potential has a finished band for 10. With no correction for the cell's size, it has the limiting hop's top at 0.95 eV. The lowest hops that this calculation left to the potential are one from form A to form B, in which 2 atoms move together, by 2.62 and 1.84 Å, with its top at 0.97 eV; one from form B to form B, of 3.30 Å in the ac plane, at 1.24 eV; one from form A to form B, in which 2 atoms move together, by 1.84 and 1.56 Å, at 1.25 eV. Those with no finished band include one from form A to form B, in which 2 atoms move, by 2.85 and 1.84 Å, whose roughly relaxed middle lies at 1.71 eV.", "Joining hops into one network in all three directions takes 1.05 eV, by a calculation that rests partly on structures which only the potential relaxed.", "In the supercell the potential has 0.97 eV for the saddle that limits its own easiest path, and on the same structures, with no atom moved, a second potential, PET-OMat, has 1.10 eV.", "The remaining notes are on the crystal's structure and ground state.", "The crystal lies 48 meV per atom above another structure of this formula, one built by analogy with a form of TiPtGe, in space group F-43m."]}, "run_times": {"this_property": ["The learned potential PET-MAD, relaxations and nudged elastic bands for an interstitial's hops, then single points of the smaller cell in PET-OMat (49 atoms, at least 10 paths, minima and saddles relaxed again with 289 atoms): 82 min on 16 vCPUs (Intel Xeon).", "The learned potential PET-MAD, finite-difference Hessian to precondition DFT's steps, 3 runs (49 atoms): 31 to 49 s each on 4 vCPUs (AMD EPYC), summing to 1.9 min.", "r²SCAN single point, 7 runs (49 atoms, 105 k-points): 96 s to 4.4 min each on 16 vCPUs, summing to 21 min.", "Together these used 28 vCPU-hours."]}}